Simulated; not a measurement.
{"formula": "Ca3Ir4Ge13", "space_group": "Pm-3n", "property": "orbital make-up of the electronic states", "method": {"name": "r²SCAN, with Löwdin's projections of the states", "program": "our DFT code", "known_error": "In our tests on 61 crystals, our DFT code and VASP agreed within 0.05 eV on a centre and 1 point on a share nine times in ten, but another choice of orbitals often changes a share by 10 to 60% of itself, and typically moves a centre by 0.1 eV, or by 0.3 for an early metal's d and 0.7 for a metal's p."}, "notes": ["Our DFT code projects the states on free atoms' orbitals, made orthogonal by Löwdin's method, and our own script averages over energy, so counts and shares are approximate.", "A shell's centre is the mean energy of the middle 80% of its filled states, over all its element's atoms, and its marks are the means around their 10% and 90% points. Its count includes its share of the bonds, so a formally empty shell has one too.", "Energies are from the Fermi level, and states are counted down to −12 eV, or −17 for Ge 4s and Ge 4p. A shell may have gaps between its marks, so its centre is a mean and needn't be a level. Weight in a distant band can pull a mark far out, and the centre too.", "Densities of states are of both spins, and are converged to about 5%, except beside narrow peaks and in dips. Those at the Fermi level are averaged over about 0.1 eV, so beside a steep edge they take in its tail.", "The rest of the states lies in shells that aren't named, such as most elements' outer s, or in no orbital, as between the atoms. Most metals' empty p shells aren't projected on, so their neighbours' counts and shares take in part of that weight.", "The empty d shell of Ca is projected on for the shares, and not for the counts.", "The d shell of Ca is wide enough to take in part of the neighbours' states, so its weight at the Fermi level can be too high.", "These states are calculated without spin–orbit coupling, which would split Ir 5d."], "values": {"filled_shells": {"Ir 5d": {"electrons_per_atom": 8.1, "centre_eV": -3.52, "lower_mark_eV": -6.0, "upper_mark_eV": -1.6}, "Ge 4s": {"electrons_per_atom": 1.5, "centre_eV": -8.61, "lower_mark_eV": -11.6, "upper_mark_eV": -3.1}, "Ge 4p": {"electrons_per_atom": 2.7, "centre_eV": -3.67, "lower_mark_eV": -8.6, "upper_mark_eV": -0.9}}, "states_at_the_fermi_level_per_eV_per_atom": 0.34, "mean_states_per_eV_per_atom_in_ranges_from_the_fermi_level": {"−1.5 to 0 eV": 0.4, "−0.3 to 0 eV": 0.21, "0 to 0.3 eV": 0.37, "0 to 1.5 eV": 0.3}, "shares_at_the_fermi_level_percent": {"Ge 4p": 64, "Ir 5d": 13, "Ge 4s": 9, "Ca 3d": 9, "the rest": 5}, "states_at_the_fermi_level_per_eV_per_atom_of_its_element": {"Ca 3d": 0.2, "Ir 5d": 0.23, "Ge 4s": 0.049, "Ge 4p": 0.34}}, "structure": {"cell": {"a": 9.043}, "sites": [["Ca", "6c", 0.25, 0, 0.5], ["Ir", "8e", 0.25, 0.25, 0.25], ["Ge", "2a", 0, 0, 0], ["Ge", "24k", 0, 0.1418, 0.2948]], "relaxed_in": "r²SCAN", "starting_structure": "a calculated one from the Materials Project"}, "ground_state": {"method": "r²SCAN", "program": "our DFT code", "energy_above_hull_meV_per_atom": 35, "magnetic_order": "none"}, "notes_on_the_results": {"notes": ["Within 1.5 eV of the Fermi level the density of states, per eV and atom and averaged over about 0.1 eV, is highest (0.79) at −1.45 eV. It stays above half of that from −2.58 to −1.02 eV, which reaches beyond those 1.5 eV. Within 1.5 eV of the Fermi level it is lowest (0.16) at −0.35 eV."]}, "run_times": {"this_property": ["Our DFT code, r²SCAN single point with density of states, 2 runs (40 atoms, 4×4×4 k-mesh, 8×8×8 k-mesh for the density of states): 64 to 88 s each on 16 vCPUs (AMD EPYC).", "Of these, the runs added for the analysis of the shells (methods run: r²SCAN) used 17 vCPU-minutes.", "Of these, the runs added for the analysis of the Fermi level (methods run: r²SCAN) used 23 vCPU-minutes.", "A calculation may also rest on runs that weren't added for it."]}}